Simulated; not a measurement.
{"formula": "Ti6Al7", "space_group": "R-3m", "property": "relaxed structure and formation energy", "method": {"name": "r²SCAN", "program": "dft", "known_error": "On alloys and other crystals with few anions or none in our tests, it missed measured formation enthalpies by 0.05 eV per atom and volumes by 1.5% on average. Its competing phases and elements may have used any of our builds. Put on one zero, their energies agreed within 0.13 meV per atom in nine of ten, but about one magnetic run in fifty ended in another state."}, "notes": ["A learned potential took the relaxation's first steps, and DFT finished it. No distortion of lower symmetry was looked for, except any that an order of spins or orbitals brings, so the crystal may be unstable against one.", "The hull is built from a list of measured and predicted phases of these elements, in the same method. Most of those were relaxed by a learned potential and then loosely by DFT, which in a few left the potential's cell as it was.", "In our tests the cohesive energies of 22 transition metals missed by 0.4 eV per atom on average, and a compound carries its elements' errors in proportion.", "The states at the Fermi level are averaged over about 0.1 eV.", "A label such as Ti1 counts that element's sites, in the structure's order.", "The formation energy is relative to ω-Ti (lower in r²SCAN than its usual form) and fcc Al.", "Our list of phases has no other structure of this formula, so none was compared."], "caution": "Some of these results are doubtful; see the notes after them.", "structure": {"cell": {"a": 5.135, "c": 27.422}, "sites": [["Ti", "6c", 0, 0, 0.166], ["Ti", "6c", 0, 0, 0.3517], ["Ti", "6c", 0, 0, 0.4569], ["Al", "3a", 0, 0, 0], ["Al", "18h", 0.1642, 0.8358, 0.7448]], "relaxed_in": "r²SCAN", "before_relaxation": {"source": "a calculated one from the Open Quantum Materials Database", "space_group": "R-3m", "cell": {"a": 5.156, "c": 27.321}, "sites": [["Ti", "6c", 0, 0, 0.1658], ["Ti", "6c", 0, 0, 0.3519], ["Ti", "6c", 0, 0, 0.4577], ["Al", "3a", 0, 0, 0], ["Al", "18h", 0.1641, 0.8359, 0.7451]]}}, "values": {"formation_energy_eV_per_atom": -0.408, "energy_above_hull_meV_per_atom": 42, "cohesive_energy_eV_per_atom": 4.5, "band_gap_eV": 0.0, "states_at_fermi_level_per_eV_per_atom": 0.52, "unenhanced_sommerfeld_coefficient_mJ_per_K2_per_mol_of_atoms": 1.22, "density_g_per_cm3": 3.79, "volume_Å3_per_atom": 16.06, "magnetic_order": "antiferromagnetic", "kind_of_order_is_decided_in_this_method": false, "net_moment_μB_per_formula_unit": 0.0, "dimensions_of_bonding": 3, "is_polar": false, "nearest_neighbours_Å": {"Ti–Ti": 2.36, "Al–Al": 2.53, "Ti–Al": 2.84}, "neighbours": {"Ti1": "6 Al (3 at 2.84 and 3 at 2.85 Å) and 9 Ti (3 at 2.97, 3 at 3.19 and 3 at 3.20 Å)", "Ti2": "4 Ti (1 at 2.89 and 3 at 3.13 Å) and 12 Al (3 at 3.01, 3 at 3.02 and 6 at 3.05 Å)", "Ti3": "8 Ti (1 at 2.36 and 7 at 2.89 to 3.20 Å) and 6 Al at 2.85 Å", "Al1": "6 Al at 2.62 Å and 6 Ti at 3.01 Å [icosahedron]", "Al2": "5 Al (2 at 2.53, 2 at 2.61 and 1 at 2.62 Å) and 7 Ti at 2.84 to 3.05 Å [icosahedron]"}, "lowest_mixture_of_other_formulas": [{"formula": "TiAl", "space_group": "P4/mmm", "share_of_atoms": 0.769, "formation_energy_eV_per_atom": -0.444, "structure_is_from": "the Materials Project"}, {"formula": "TiAl2", "space_group": "I4_1/amd", "share_of_atoms": 0.231, "formation_energy_eV_per_atom": -0.471, "structure_is_from": "the Materials Project"}], "energy_above_that_mixture_meV_per_atom": 42}, "notes_on_the_results": {"notes": ["The relaxed crystal is itself among the listed phases, one from OQMD.", "The magnetic order is undecided, since the lowest states are too close to rank with confidence. DFT often gives a metal weak moments that the real one lacks, so this one's may not be real."]}, "run_times": {"relaxation_and_ground_state": ["The learned potential PET-MAD, first guess at the structure, which DFT may not use (13 atoms): 18 s on 4 vCPUs (AMD EPYC).", "r²SCAN single point, 3 runs (13 atoms): from 8 s (256 k-points, light settings) to 14 s (512 k-points) on 4 vCPUs (AMD EPYC), summing to 33 s.", "r²SCAN single point, 9 runs (spin-polarised): from 7 s (13 atoms, 256 k-points, light settings) to 29 s (26 atoms, 128 k-points, light settings) on 16 vCPUs (AMD EPYC), summing to 2.2 min.", "r²SCAN relaxation, 2 runs (13 atoms): 11 s (512 k-points, 4 steps) and 16 s (196 k-points, spin-polarised, 5 steps) on 16 vCPUs (AMD EPYC).", "r²SCAN single point, 11 runs (spin-polarised, light settings): from 33 s (13 atoms, 256 k-points) to 92 s (26 atoms, 128 k-points) on 16 vCPUs (AMD EPYC), summing to 11 min.", "r²SCAN single point with band energies (26 atoms, 256 k-points, bands at 88 k-points, spin-polarised): 42 s on 16 vCPUs (AMD EPYC).", "Together these used 3.9 vCPU-hours."]}}